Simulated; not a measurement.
{"formula": "Mg2In5Bi5", "space_group": "C2/m", "property": "optical response and colour of a metal", "method": {"name": "r²SCAN+rVV10", "program": "dft", "known_error": "In our tests on 21 metals, its reflectance near 633 nm missed the measured one by 4 percentage points in the median, but by 19 to 28 in copper, TiN and AuAl₂, and in an earlier test by 38 in VN."}, "notes": ["The spectrum is that of independent particles, without local fields or spin–orbit coupling. The free electrons' damping isn't calculated, but taken as 0.1 eV. The transitions between bands are smeared by 0.1 eV, and their lifetimes, which would smooth peaks and dips, are left out.", "A reflectance is a flat surface's at normal incidence, and the colour is that of its mirror reflection in daylight. They and ε are means over polarisations. The film is free-standing and has that mean ε, and the sunlight is AM1.5G. The sphere is far smaller than the wavelength, and a value for a range is a mean over photon energy.", "The lowest plasmon is taken as the first energy at which ε₁ rises through zero with an ε₂ under 2, or under 5 if that zero is sharp. The strongest peak of energy loss can lie far higher. Over 8 eV ε₁ often grazes zero, so the plasmon can be many eV wide, and another zero could have counted. Its energy hasn't been tested against measurement."], "values": {"unscreened_plasma_energy_of_free_electrons_eV": 3.49, "least_unscreened_plasma_energy_over_polarisations_eV": 2.57, "polarisation_of_plasmon_and_onset": "in the direction in which the crystal conducts best", "lowest_plasmon_eV": 12.22, "interband_onset_eV": null, "reflectance_percent": {"450 nm": 69, "550 nm": 70, "633 nm": 70, "650 nm": 69}, "permittivity_at_633_nm": {"ε1": -14, "ε2": 35}, "interband_ε2": {"0.5 eV": 74, "0.75 eV": 59, "1 eV": 54, "1.25 eV": 51, "1.5 eV": 46, "2 eV": 34, "3 eV": 13, "5 eV": 4.2}, "plasmonic_quality_−ε1/ε2_at_633_nm": 0.41, "colour_CIELAB": {"L*": 87, "a*": 0, "b*": 0, "C*": 1}, "sunlight_absorbed_by_an_opaque_piece_percent": 31, "daylight_through_a_10_nm_film_percent": 14, "width_of_hyperbolic_range_eV": 0.0, "absorption_of_a_small_sphere_in_water_um2_per_um3": {"400 to 700 nm": 10, "700 to 1350 nm": 3.0}, "mean_interband_ε2_from_800_to_2500_nm": 55}, "structure": {"cell": {"a": 7.413, "b": 5.304, "c": 18.243, "beta": 97.1}, "sites": [["Mg", "4i", 0.1749, 0, 0.7372], ["In", "2a", 0, 0, 0], ["In", "4i", 0.3236, 0, 0.164], ["In", "4i", 0.3923, 0, 0.5823], ["Bi", "2c", 0, 0, 0.5], ["Bi", "4i", 0.2176, 0, 0.321], ["Bi", "4i", 0.3253, 0, 0.9021]], "relaxed_in": "r²SCAN+rVV10", "starting_structure": "a calculated one from the Alexandria database"}, "ground_state": {"method": "r²SCAN+rVV10", "program": "dft", "energy_above_hull_meV_per_atom": 71, "magnetic_order": "none"}, "notes_on_the_results": {"notes": ["The free electrons' plasma energy is 3.49 eV (4.0 along b, 3.7 at 13° from a and 2.6 at 20° from c). The plasmon is given for light polarised in the direction in which the crystal conducts best. That polarisation's ε₁ first rises through zero at 0.74 eV, but with an ε₂ of 66 that is too damped to count as a plasmon. The lowest zero that is sharp, or has little loss, is the plasmon at 12.22 eV.", "For light polarised in the direction in which the crystal conducts best, the ε₂ of the transitions between bands is already over 1 at 0.3 eV, the lowest energy that is looked at, so no onset is given. A clear window, in which it stays under 1 just above the plasmon, is looked for only where the plasmon lies under 5 eV.", "At 633 nm, depending on the polarisation, the reflectance runs from 65 to 73%, a contrast of 9 points by the unrounded values.", "The absorption of a small sphere of it in water has no strong, clear peak between 0.5 and 5 eV, but rises to 111 μm² per μm³ by 5 eV. The sphere's plasmon needs ε₁ near −3.5 and a small ε₂.", "From 0.3 eV, the lowest energy that is looked at, to 0.82 eV, ε₁ is negative for one polarisation and positive for another, and that is the widest of several such stretches. But to count as hyperbolic it has to be larger in size than ε₂ in both, and no such range is 0.05 eV wide. Within that stretch it comes nearest at 0.40 eV, where ε is −45 + 111i along b and 33 + 84i perpendicular to the ab plane."]}, "run_times": {"this_property": ["r²SCAN+rVV10 single point with independent-particle optics (12 atoms, 192 k-points, 180 bands, k·p interpolation between the k-points): 52 s on 16 vCPUs (AMD EPYC)."]}}